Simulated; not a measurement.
{"formula": "HfAu", "space_group": "P4/nmm", "property": "relaxed structure and ground state", "method": {"name": "HSEsol", "program": "dft", "in_general": "The crystal is relaxed with density functional theory in a plane-wave PAW code, using HSEsol, a hybrid of PBEsol with a quarter of exact exchange at short range, with spin. DFT starts from a learned potential's guess (PET-MAD or PET-OMat) where that lies near the starting structure, and from the starting structure too where the guess goes far. A few collinear magnetic orders are tried wherever a moment survives, and the relaxation keeps the starting symmetry unless such an order lowers it. All this is at 0 K, for perfectly ordered crystals, without zero-point energy, spin–orbit coupling, a Hubbard U or long-range dispersion forces. Here r²SCAN relaxes each crystal first and searches its magnetic orders. HSEsol then relaxes it again on a coarser k-mesh, and its energy is corrected to the usual mesh by the change that r²SCAN shows between the two. In HSE06, where we tested it, that leaves an error of about 2 meV per atom in an insulator, and up to 20 in a metal. Where both functionals give a crystal no moments and a gap of over 0.15 eV, and r²SCAN shows that the coarser mesh displaces its structure, that is corrected in the same way.", "caveats": ["HSEsol keeps HSE06's screening length, which HSE06's authors chose partly by its agreement with 13 solids' measured band gaps."]}, "notes": ["HSEsol began from r²SCAN's result, and ran on a coarser k-mesh. Its energy is corrected to the usual mesh by the change that r²SCAN shows between the two, which in a metal leaves it uncertain by 5 to 20 meV per atom."], "structure": {"origin_choice": 2, "cell": {"a": 3.458, "c": 6.309}, "sites": [["Hf", "2c", 0.25, 0.25, 0.1484], ["Au", "2c", 0.25, 0.25, 0.6248]], "relaxed_in": "HSEsol", "starting_structure": "a calculated one from the Materials Project", "before_relaxation": {"space_group": "P4/nmm", "origin_choice": 2, "cell": {"a": 3.484, "c": 6.321}, "sites": [["Hf", "2c", 0.25, 0.25, 0.1484], ["Au", "2c", 0.25, 0.25, 0.6286]]}}, "values": {"volume_Å3_per_atom": 18.86, "density_g_per_cm3": 16.53, "formation_energy_eV_per_atom": -0.582, "band_gap_eV": 0.0, "magnetic_order": "none"}, "notes_on_the_results": {"notes": ["Relaxed HfAu: space group P4/nmm, 4 atoms in the primitive cell, 18.86 Å³ per atom, 16.53 g/cm³", "Neighbours: Hf has 6 Au (4 at 2.83, 1 at 3.01 and 1 at 3.30 Å) and 8 Hf (4 at 3.08 and 4 at 3.46 Å). Au has 6 Hf (4 at 2.83, 1 at 3.01 and 1 at 3.30 Å) and 4 Au at 2.91 Å.", "Formation energy: −0.582 eV per atom, from hcp Hf (space group P6_3/mmc) and fcc Au (space group Fm-3m).", "Magnetism: no moments. No lower state with moments came from a search in r²SCAN.", "r²SCAN had relaxed the crystal to 19.28 Å³ per atom.", "Band gap (HSEsol): none, so it is a metal."]}, "run_times": {"this_calculation": ["r²SCAN single point, 6 runs (4 atoms): from 4 s (392 k-points, light settings) to 11 s (2,744 k-points) on 4 vCPUs, summing to 35 s.", "r²SCAN relaxation (4 atoms, 486 k-points, 6 steps): 8 s on 4 vCPUs (Intel Xeon).", "r²SCAN relaxation (4 atoms, 2,744 k-points, 4 steps): 22 s on 16 vCPUs (Intel Xeon).", "HSEsol relaxation (4 atoms, 405 k-points, 5 steps): 3.9 min on 16 vCPUs (Intel Xeon).", "Together these used 70 vCPU-minutes."]}}